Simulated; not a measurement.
{"film": "amorphous In–Zn oxide (In:Zn = 1:2)", "defect": "one added H", "method": "Plane-wave PAW DFT in VASP 6.6.1, with the potentials In_d, Ga_d_GW, Zn, O and H, at 450 eV, in a periodic amorphous cell of about 72 metal atoms, made self-consistent at the one k-point (¼, ¼, ¼). Each run begins with a rough one in PBEsol, which in a charged cell gives a BRMIX warning, as it starts from neutral atoms. Every run is a single point at a structure that r²SCAN relaxed in our DFT code, in a cell that a learned potential had quenched. A defect's structure is a minimum from a search about one site. It needn't be the lowest there, nor its charge the stable one. The cell has one defect for about 100 O, and a uniform background cancels any charge. Its O are matched to the perfect film's by the least movement, which also names any vacant site, and a distance from the defect is from the nearest of that site and its H. r²SCAN and LAK are meta-GGAs, and HSE06 is a screened hybrid. A hyperfine coupling, as ESR or ENDOR sees it, is between the cell's one unpaired electron and a nucleus, with the atoms at rest, scalar relativity and no spin–orbit coupling. It has an isotropic (Fermi contact) part and a dipolar one, and its principal values include both. The core's polarisation is included for O, and left out for the metals. The nuclear g-factors are 5.586 for ¹H, −0.758 for ¹⁷O, 1.231 for ¹¹⁵In, 1.344 for ⁶⁹Ga and 0.350 for ⁶⁷Zn, from PySCF's table. An atom's spin is that within its own sphere, so the atoms' spins add up to less than one, and H's small sphere holds only about 37% of a neutral H atom's. The spread is the share of the atoms over which the spin lies, by the participation ratio of their spins' sizes. The pattern's standard deviation is that in field of all the ESR lines together, resolved splittings included, from the couplings of all the cell's In, Ga and H, taken as those isotopes, over all directions, at a g of 2 and in a much greater field. It isn't one line's width, and where one nucleus gives most of it, ESR may see separate lines. In, Ga and Zn count as bonded to O within 2.65, 2.35 and 2.5 Å, and to H within 2.45, 2.2 and 2.25, and H to O within 1.3.", "film's_making": "The film is modelled by 7 cubic, periodic and stoichiometric cells of 156 atoms, with no surface and no hydrogen of their own. A learned potential cooled each from a melt, at 10 K/ps from 1,900 to 700 K, at no pressure. 1 more of this film's cells was dropped for beginning to crystallise. r²SCAN relaxed the cells to zero pressure, though a cube keeps a shear stress of about 1 GPa, and aged them: it put a vacancy (neutral, and +2) or a proton at each O, or a hydride beside each metal atom, relaxed, undid that and relaxed again, and kept any form that was over 0.04 eV lower with no O–O or metal–metal bond. A wider search can still find lower ones. A sputtered or ALD film isn't made so, and its structure may differ.", "known_errors": "Such a form is almost never the stable one, and many sites have none. Of about 2,100, 99% lay over the mean of the two neighbouring charges in HSE06, and a neutral H atom by 1.7 to 3.2 eV. In eight small radicals in r²SCAN, each element's largest principal values were on average within 3% of those of PySCF with all electrons. In another, whose spin lies in a p orbital of O, r²SCAN's isotropic part there was 50% too large, and HSE06's 4%. At a Zn with spin in its d shell, the core's term that is left out can exceed the isotropic coupling. In six defects' cells in r²SCAN, four k-points moved the largest isotropic coupling by at most 3%, though in three the gap closed, so a larger cell, which wasn't tried, might not hold the electron so. LAK's and HSE06's values are at r²SCAN's structure, and would differ at their own. No second code has repeated a film.", "lab_check": "Against the largest principal values at ten nuclei, of interstitial Zn in ZnSe, H in CaF₂, muonium in MgO and the radicals ZnH, GaO and InO, HSE06's median miss was 5%, with eight within 30%, which passes our bars of 15% and three quarters. r²SCAN's was 5%, and LAK's 6%. But the only Ga and In among them, in GaO and InO, were 46 and 68% too small in HSE06, 30 and 44% in r²SCAN, and 10 and 12% in LAK. We found no measured coupling of a vacancy, or in a film.", "series": "Hyperfine couplings: added H atoms in amorphous In–Zn oxide (In:Zn = 1:2)", "cell": {"name": "cell 5, site 81", "atoms_with_no_defect": "In24 Zn48 O84", "side_Å": 12.48, "film's_density_g/cm³": 6.17}, "charge": "0", "hydrogen_is": "H on metal", "electrons": "one fewer than O²⁻, OH⁻, H⁻ and H₂ need, as with a neutral H atom or a hole on O", "spin's_spread": {"r²SCAN": 0.056, "LAK": 0.055, "HSE06": 0.046}, "atom_with_the_most_spin_in_its_sphere": {"r²SCAN": "H 156", "LAK": "H 156", "HSE06": "H 156"}, "nuclei,_which_are_any_H_and_the_atoms_with_the_most_spin_or_contact_density": [{"nucleus": "¹H of atom 156", "neighbours_(and_how_many_O_each_metal_has)": "Zn at 1.74 Å (4 O), Zn at 1.79 Å (4 O), In at 2.30 Å (6 O); nearest O at 2.24 and 2.36 Å", "spin_in_s,_p_and_d": {"r²SCAN": "0.195 0.001 0.000", "LAK": "0.197 0.001 0.000", "HSE06": "0.228 0.000 0.000"}, "isotropic_coupling_MHz": {"HSE06": 876}, "principal_values_MHz": {"HSE06": [874, 877, 879]}}, {"nucleus": "¹⁷O of atom 151", "neighbours_(and_how_many_O_each_metal_has)": "Zn at 1.92 Å (4 O), In at 2.20 Å (6 O), In at 2.28 Å (6 O), In at 2.31 Å (6 O); H at 2.24 Å", "from_the_defect_Å": 2.24, "in_the_perfect_film": "Zn at 1.89 Å (4 O), In at 2.21 Å (6 O), In at 2.22 Å (6 O), In at 2.36 Å (6 O)", "moved_from_there_Å": 0.1, "spin_in_s,_p_and_d": {"r²SCAN": "0.005 0.118 0.000", "LAK": "0.006 0.124 0.000", "HSE06": "0.006 0.126 0.000"}, "isotropic_coupling_MHz": {"HSE06": -41.3}, "principal_values_MHz": {"HSE06": [-17.3, -17.5, -89.2]}}, {"nucleus": "¹⁷O of atom 92", "neighbours_(and_how_many_O_each_metal_has)": "Zn at 1.97 Å (4 O), Zn at 2.03 Å (5 O), In at 2.18 Å (5 O), In at 2.26 Å (6 O)", "from_the_defect_Å": 2.44, "in_the_perfect_film": "Zn at 1.94 Å (4 O), Zn at 2.05 Å (5 O), In at 2.18 Å (5 O), In at 2.24 Å (6 O)", "moved_from_there_Å": 0.04, "spin_in_s,_p_and_d": {"r²SCAN": "0.003 0.069 0.000", "LAK": "0.003 0.071 0.000", "HSE06": "0.004 0.067 0.000"}, "isotropic_coupling_MHz": {"HSE06": -25.3}, "principal_values_MHz": {"HSE06": [-12.2, -12.3, -51.3]}}, {"nucleus": "⁶⁷Zn of atom 31", "neighbours": "O at 1.96, 1.97, 2.10 and 2.11 Å; H at 1.74 Å; nearest metal Zn at 2.93 Å", "from_the_defect_Å": 1.74, "in_the_perfect_film": "O at 1.94, 1.98, 2.03 and 2.05 Å; nearest metal Zn at 2.97 Å", "moved_from_there_Å": 0.06, "spin_in_s,_p_and_d": {"r²SCAN": "0.001 0.008 0.053", "LAK": "0.001 0.006 0.056", "HSE06": "0.002 0.010 0.047"}, "isotropic_coupling_MHz": {"HSE06": 3.9}, "principal_values_MHz": {"HSE06": [-3.5, -4.9, 20.0]}}, {"nucleus": "⁶⁷Zn of atom 24", "neighbours": "O at 1.92, 1.96, 1.96 and 2.07 Å; H at 1.79 Å; nearest metal Zn at 2.93 Å", "from_the_defect_Å": 1.79, "in_the_perfect_film": "O at 1.89, 1.95, 1.96 and 2.05 Å; nearest metal Zn at 3.05 Å", "moved_from_there_Å": 0.1, "spin_in_s,_p_and_d": {"r²SCAN": "-0.009 -0.007 0.063", "LAK": "-0.010 -0.009 0.069", "HSE06": "-0.010 -0.006 0.053"}, "isotropic_coupling_MHz": {"HSE06": -44.4}, "principal_values_MHz": {"HSE06": [-33.2, -44.7, -55.3]}}, {"nucleus": "¹¹⁵In of atom 4", "neighbours": "O at 2.06, 2.23, 2.23, 2.25, 2.26 and 2.38 Å; nearest metal Zn at 3.00 Å", "from_the_defect_Å": 2.68, "in_the_perfect_film": "O at 2.06, 2.22, 2.23, 2.24, 2.26 and 2.40 Å; nearest metal Zn at 3.01 Å", "moved_from_there_Å": 0.02, "spin_in_s,_p_and_d": {"r²SCAN": "-0.001 -0.002 -0.001", "LAK": "-0.002 -0.002 -0.001", "HSE06": "-0.002 -0.002 -0.001"}, "isotropic_coupling_MHz": {"HSE06": -46.3}, "principal_values_MHz": {"HSE06": [-45.5, -46.2, -47.2]}}, {"nucleus": "¹¹⁵In of atom 19", "from_the_defect_Å": 2.3, "moved_from_there_Å": 0.02, "spin_in_s,_p_and_d": {"r²SCAN": "-0.003 -0.002 0.002", "LAK": "-0.003 -0.002 0.001", "HSE06": "-0.005 -0.003 0.002"}, "isotropic_coupling_MHz": {"HSE06": -118}, "principal_values_MHz": {"HSE06": [-114, -119, -122]}}, {"nucleus": "¹¹⁵In of atom 23", "neighbours": "O at 2.05, 2.12, 2.14, 2.27 and 2.49 Å; nearest metal In at 3.16 Å", "from_the_defect_Å": 4.11, "in_the_perfect_film": "O at 2.05, 2.12, 2.13 and 2.23 Å; nearest metal In at 3.22 Å", "moved_from_there_Å": 0.1, "spin_in_s,_p_and_d": {"r²SCAN": "0.002 0.002 0.001", "LAK": "0.001 0.002 0.001", "HSE06": "0.001 0.002 0.001"}, "isotropic_coupling_MHz": {"HSE06": 29.8}, "principal_values_MHz": {"HSE06": [27.4, 27.6, 34.3]}}], "ESR_pattern's_standard_deviation_mT": {"whole": {"r²SCAN": 17.8, "LAK": 17.4, "HSE06": 21.0}, "without_the_nucleus_that_adds_most": {"r²SCAN": 11.4, "LAK": 10.8, "HSE06": 14.0}}, "run_times": ["r²SCAN single point with spin, and hyperfine couplings, in VASP (157 atoms): 1,772 s on 16 vCPUs (AMD EPYC).", "LAK single point with spin, and hyperfine couplings, in VASP (157 atoms): 1,349 s on 16 vCPUs (Intel Xeon).", "HSE06 single point with spin, and hyperfine couplings, in VASP (157 atoms): 2,957 s on 32 vCPUs (AMD EPYC)."]}